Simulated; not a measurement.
{"material": "amorphous Al₀.₇B₀.₃O₀.₉₁N₀.₃₉ on GaN", "family": "amorphous insulators on GaN and silicon carbide", "design": {"channel": "GaN", "host": "Al", "guest": "B", "share": 0.3, "nitrogen": 0.3}, "what": "one periodic stack of amorphous Al₀.₇B₀.₃O₀.₉₁N₀.₃₉ and GaN(0001), with two interfaces", "formula": "Al42Ga120B18H18N146O60", "method": "Quenched from the melt with the learned potential PET-MAD, and partly relaxed in r²SCAN with the channel's inner planes held. The barriers use this stack's line-up, HSE06 edges for the channel, and dielectric-dependent PBE0 edges for the vibrating glass. The channel is two mirrored halves, whose backs are capped with hydrogen and face each other across a gap.", "check_against_measurements": {"summary": "Barriers for holes were compared with 18 photoemission values from three groups, mostly of simple oxides on GaN. A change of insulator within one group's values was 0.63 eV off, against 1.03 eV for predicting no change, but among the metal oxides alone it was hardly better than predicting no change. Barriers for electrons failed the same check (1.6 eV off, no better than no change), and oxynitrides, the interface's own dipole and the other properties are unchecked.", "properties": {"barrier for holes": {"bar": "missed, with an error in a change of 0.63 eV, where 0.5 was allowed and predicting no change gives 1.03", "least_change_taken_as_resolved": "0.65 eV"}}, "failed": {"barrier for electrons": "an error in a change of 1.63 eV, against a bar of 0.50 and 1.60 for predicting no change"}}, "known_limit": "Against 12 measured cases on GaN and SiC, ten of this method's conduction edges were within about 0.8 eV, as often high as low. MgO's was about 3 eV too low, and that of an oxide of Al and Ti 1.5 eV too high. So a change in the barrier for electrons between insulators was no better than predicting none.", "caveats": ["By our own rule, a cell is partly crystallised if its cations' strongest Bragg peak is over half a perfect crystal's. Glassy ones have 0.15 to 0.4 of it, and some lie between.", "The hybrid's gaps of these glasses can miss those of real films by about 2 eV either way. Silica's is 9.9 eV against a measured 8.9 (Afanas'ev and Stesmans, 2000), and MgO's barriers on GaN are 2.3 eV for holes and 0.1 for electrons, against a measured 1.2 and 2.8 (Supardan and colleagues, 2019)."], "against_photoemission": "This very pair wasn't compared. In the check's Al₂O₃ on GaN, the insulator's conduction edge over the channel's valence edge is 0.13 eV above the median of 3 series of measurements (whose values span 0.8 eV), and the barrier for holes is within 0.1 eV of the median of 2 series of measurements (whose values span 0.8 eV). Nitrogen moves the valence edge, and this design may miss by another amount.", "quench_ps": 13.8, "partly_crystallised": false, "strongest_bragg_peak_of_the_cations": 0.184, "barriers_ev": {"electrons": 3.381, "holes": -0.105}, "r2scan_gap_at_one_k_point_ev": 0.114, "largest_force_left_ev_angstrom": 0.084, "structure_from_learned_potential": {"lattice_angstrom": [[9.567, 5.524, 0.0], [-9.567, 5.524, 0.0], [0.0, 0.0, 46.39]], "sites_fractional": [["Ga", 0.0027, 0.5059, 0.6084], ["Ga", 0.1704, 0.8367, 0.6023], ["Ga", 0.004, 0.0029, 0.6031], ["Ga", 0.1705, 0.3417, 0.6026], ["Ga", 0.3372, 0.6734, 0.6053], ["Ga", 0.3529, 0.1796, 0.6047], ["Ga", 0.4955, 0.5018, 0.599], ["Ga", 0.671, 0.8333, 0.6025], ["Ga", 0.5037, 0.9992, 0.6073], ["Ga", 0.6494, 0.3288, 0.6077], ["Ga", 0.8343, 0.6678, 0.609], ["Ga", 0.8329, 0.1693, 0.6029], ["N", 0.1667, 0.6672, 0.5909], ["N", 0.3411, 0.0056, 0.5921], ["N", 0.1758, 0.1718, 0.5929], ["N", 0.3298, 0.5068, 0.5884], ["N", 0.5051, 0.8382, 0.5909], ["N", 0.5035, 0.3426, 0.5865], ["N", 0.6719, 0.6668, 0.5902], ["N", 0.8365, 0.0034, 0.59], ["N", 0.664, 0.1693, 0.5932], ["N", 0.8288, 0.4966, 0.5955], ["N", 0.9993, 0.8335, 0.5915], ["N", 0.9985, 0.3384, 0.5912], ["Ga", 0.1664, 0.6653, 0.549], ["Ga", 0.3353, 0.0012, 0.5492], ["Ga", 0.1689, 0.1677, 0.5491], ["Ga", 0.3325, 0.5012, 0.5474], ["Ga", 0.5, 0.8339, 0.5488], ["Ga", 0.5008, 0.3339, 0.5465], ["Ga", 0.6686, 0.6667, 0.5483], ["Ga", 0.8335, 0.0003, 0.5481], ["Ga", 0.6653, 0.1672, 0.5496], ["Ga", 0.8323, 0.4993, 0.5508], ["Ga", 0.9988, 0.8322, 0.549], ["Ga", 0.9996, 0.335, 0.5489], ["N", 0.0, 0.5, 0.535], ["N", 0.1667, 0.8333, 0.535], ["N", 0.0, 0.0, 0.535], ["N", 0.1667, 0.3333, 0.535], ["N", 0.3333, 0.6667, 0.535], ["N", 0.3333, 0.1667, 0.535], ["N", 0.5, 0.5, 0.535], ["N", 0.6667, 0.8333, 0.535], ["N", 0.5, 0.0, 0.535], ["N", 0.6667, 0.3333, 0.535], ["N", 0.8333, 0.6667, 0.535], ["N", 0.8333, 0.1667, 0.535], ["Ga", 0.0, 0.5, 0.4929], ["Ga", 0.1667, 0.8333, 0.4929], ["Ga", 0.0, 0.0, 0.4929], ["Ga", 0.1667, 0.3333, 0.4929], ["Ga", 0.3333, 0.6667, 0.4929], ["Ga", 0.3333, 0.1667, 0.4929], ["Ga", 0.5, 0.5, 0.4929], ["Ga", 0.6667, 0.8333, 0.4929], ["Ga", 0.5, 0.0, 0.4929], ["Ga", 0.6667, 0.3333, 0.4929], ["Ga", 0.8333, 0.6667, 0.4929], ["Ga", 0.8333, 0.1667, 0.4929], ["N", 0.1667, 0.6667, 0.4791], ["N", 0.3333, 1.0, 0.4791], ["N", 0.1667, 0.1667, 0.4791], ["N", 0.3333, 0.5, 0.4791], ["N", 0.5, 0.8333, 0.4791], ["N", 0.5, 0.3333, 0.4791], ["N", 0.6667, 0.6667, 0.4791], ["N", 0.8333, 1.0, 0.4791], ["N", 0.6667, 0.1667, 0.4791], ["N", 0.8333, 0.5, 0.4791], ["N", 0.0, 0.8333, 0.4791], ["N", 1.0, 0.3333, 0.4791], ["Ga", 0.1667, 0.6667, 0.4369], ["Ga", 0.3333, 1.0, 0.4369], ["Ga", 0.1667, 0.1667, 0.4369], ["Ga", 0.3333, 0.5, 0.4369], ["Ga", 0.5, 0.8333, 0.4369], ["Ga", 0.5, 0.3333, 0.4369], ["Ga", 0.6667, 0.6667, 0.4369], ["Ga", 0.8333, 1.0, 0.4369], ["Ga", 0.6667, 0.1667, 0.4369], ["Ga", 0.8333, 0.5, 0.4369], ["Ga", 0.0, 0.8333, 0.4369], ["Ga", 1.0, 0.3333, 0.4369], ["N", 0.0, 0.5, 0.4231], ["N", 0.1667, 0.8333, 0.4231], ["N", 0.0, 0.0, 0.4231], ["N", 0.1667, 0.3333, 0.4231], ["N", 0.3333, 0.6667, 0.4231], ["N", 0.3333, 0.1667, 0.4231], ["N", 0.5, 0.5, 0.4231], ["N", 0.6667, 0.8333, 0.4231], ["N", 0.5, 0.0, 0.4231], ["N", 0.6667, 0.3333, 0.4231], ["N", 0.8333, 0.6667, 0.4231], ["N", 0.8333, 0.1667, 0.4231], ["Ga", 0.0, 0.5, 0.3809], ["Ga", 0.1667, 0.8333, 0.3809], ["Ga", 0.0, 0.0, 0.3809], ["Ga", 0.1667, 0.3333, 0.3809], ["Ga", 0.3333, 0.6667, 0.3809], ["Ga", 0.3333, 0.1667, 0.3809], ["Ga", 0.5, 0.5, 0.3809], ["Ga", 0.6667, 0.8333, 0.3809], ["Ga", 0.5, 0.0, 0.3809], ["Ga", 0.6667, 0.3333, 0.3809], ["Ga", 0.8333, 0.6667, 0.3809], ["Ga", 0.8333, 0.1667, 0.3809], ["N", 0.1667, 0.6667, 0.3671], ["N", 0.3333, 1.0, 0.3671], ["N", 0.1667, 0.1667, 0.3671], ["N", 0.3333, 0.5, 0.3671], ["N", 0.5, 0.8333, 0.3671], ["N", 0.5, 0.3333, 0.3671], ["N", 0.6667, 0.6667, 0.3671], ["N", 0.8333, 1.0, 0.3671], ["N", 0.6667, 0.1667, 0.3671], ["N", 0.8333, 0.5, 0.3671], ["N", 0.0, 0.8333, 0.3671], ["N", 1.0, 0.3333, 0.3671], ["H", 0.3333, 1.0, 0.3451], ["H", 0.1667, 0.1667, 0.3451], ["H", 0.3333, 0.5, 0.3451], ["H", 0.5, 0.8333, 0.3451], ["H", 0.6667, 0.6667, 0.3451], ["H", 0.6667, 0.1667, 0.3451], ["H", 0.8333, 0.5, 0.3451], ["H", 0.0, 0.8333, 0.3451], ["H", 1.0, 0.3333, 0.3451], ["Ga", 0.0065, 0.5164, 0.9984], ["Ga", 0.1692, 0.8358, 0.9999], ["Ga", 0.9959, 0.9956, 0.9993], ["Ga", 0.1663, 0.3348, 0.0004], ["Ga", 0.3365, 0.6678, 0.0009], ["Ga", 0.3371, 0.1645, 0.9981], ["Ga", 0.4974, 0.4989, 0.0049], ["Ga", 0.6663, 0.8352, 0.0032], ["Ga", 0.4988, 0.0006, 0.0007], ["Ga", 0.6676, 0.3325, 0.0029], ["Ga", 0.8315, 0.6672, 0.0009], ["Ga", 0.8372, 0.165, 0.0008], ["N", 0.1743, 0.6728, 0.0142], ["N", 0.3335, 0.0016, 0.0152], ["N", 0.1666, 0.1651, 0.0114], ["N", 0.3299, 0.4995, 0.015], ["N", 0.5001, 0.8346, 0.0147], ["N", 0.4972, 0.3296, 0.0149], ["N", 0.6668, 0.6679, 0.0153], ["N", 0.8352, 0.9989, 0.0154], ["N", 0.6698, 0.1653, 0.0134], ["N", 0.8351, 0.5028, 0.0137], ["N", 0.9996, 0.8317, 0.0131], ["N", 0.0013, 0.3419, 0.0119], ["Ga", 0.1678, 0.6677, 0.0561], ["Ga", 0.3332, 0.0003, 0.0564], ["Ga", 0.1673, 0.1662, 0.0551], ["Ga", 0.3322, 0.5002, 0.0569], ["Ga", 0.4995, 0.8335, 0.0567], ["Ga", 0.4986, 0.3314, 0.0568], ["Ga", 0.6675, 0.6673, 0.0572], ["Ga", 0.8342, 0.0, 0.0569], ["Ga", 0.6669, 0.1657, 0.0562], ["Ga", 0.8344, 0.5008, 0.0562], ["Ga", 0.0005, 0.8335, 0.0559], ["Ga", 0.0004, 0.3354, 0.0553], ["N", 0.0, 0.5, 0.0698], ["N", 0.1667, 0.8333, 0.0698], ["N", 0.0, 0.0, 0.0698], ["N", 0.1667, 0.3333, 0.0698], ["N", 0.3333, 0.6667, 0.0698], ["N", 0.3333, 0.1667, 0.0698], ["N", 0.5, 0.5, 0.0698], ["N", 0.6667, 0.8333, 0.0698], ["N", 0.5, 0.0, 0.0698], ["N", 0.6667, 0.3333, 0.0698], ["N", 0.8333, 0.6667, 0.0698], ["N", 0.8333, 0.1667, 0.0698], ["Ga", 0.0, 0.5, 0.112], ["Ga", 0.1667, 0.8333, 0.112], ["Ga", 0.0, 0.0, 0.112], ["Ga", 0.1667, 0.3333, 0.112], ["Ga", 0.3333, 0.6667, 0.112], ["Ga", 0.3333, 0.1667, 0.112], ["Ga", 0.5, 0.5, 0.112], ["Ga", 0.6667, 0.8333, 0.112], ["Ga", 0.5, 0.0, 0.112], ["Ga", 0.6667, 0.3333, 0.112], ["Ga", 0.8333, 0.6667, 0.112], ["Ga", 0.8333, 0.1667, 0.112], ["N", 0.1667, 0.6667, 0.1258], ["N", 0.3333, 1.0, 0.1258], ["N", 0.1667, 0.1667, 0.1258], ["N", 0.3333, 0.5, 0.1258], ["N", 0.5, 0.8333, 0.1258], ["N", 0.5, 0.3333, 0.1258], ["N", 0.6667, 0.6667, 0.1258], ["N", 0.8333, 1.0, 0.1258], ["N", 0.6667, 0.1667, 0.1258], ["N", 0.8333, 0.5, 0.1258], ["N", 0.0, 0.8333, 0.1258], ["N", 1.0, 0.3333, 0.1258], ["Ga", 0.1667, 0.6667, 0.168], ["Ga", 0.3333, 1.0, 0.168], ["Ga", 0.1667, 0.1667, 0.168], ["Ga", 0.3333, 0.5, 0.168], ["Ga", 0.5, 0.8333, 0.168], ["Ga", 0.5, 0.3333, 0.168], ["Ga", 0.6667, 0.6667, 0.168], ["Ga", 0.8333, 1.0, 0.168], ["Ga", 0.6667, 0.1667, 0.168], ["Ga", 0.8333, 0.5, 0.168], ["Ga", 0.0, 0.8333, 0.168], ["Ga", 1.0, 0.3333, 0.168], ["N", 0.0, 0.5, 0.1818], ["N", 0.1667, 0.8333, 0.1818], ["N", 0.0, 0.0, 0.1818], ["N", 0.1667, 0.3333, 0.1818], ["N", 0.3333, 0.6667, 0.1818], ["N", 0.3333, 0.1667, 0.1818], ["N", 0.5, 0.5, 0.1818], ["N", 0.6667, 0.8333, 0.1818], ["N", 0.5, 0.0, 0.1818], ["N", 0.6667, 0.3333, 0.1818], ["N", 0.8333, 0.6667, 0.1818], ["N", 0.8333, 0.1667, 0.1818], ["Ga", 0.0, 0.5, 0.2239], ["Ga", 0.1667, 0.8333, 0.2239], ["Ga", 0.0, 0.0, 0.2239], ["Ga", 0.1667, 0.3333, 0.2239], ["Ga", 0.3333, 0.6667, 0.2239], ["Ga", 0.3333, 0.1667, 0.2239], ["Ga", 0.5, 0.5, 0.2239], ["Ga", 0.6667, 0.8333, 0.2239], ["Ga", 0.5, 0.0, 0.2239], ["Ga", 0.6667, 0.3333, 0.2239], ["Ga", 0.8333, 0.6667, 0.2239], ["Ga", 0.8333, 0.1667, 0.2239], ["N", 0.1667, 0.6667, 0.2377], ["N", 0.3333, 1.0, 0.2377], ["N", 0.1667, 0.1667, 0.2377], ["N", 0.3333, 0.5, 0.2377], ["N", 0.5, 0.8333, 0.2377], ["N", 0.5, 0.3333, 0.2377], ["N", 0.6667, 0.6667, 0.2377], ["N", 0.8333, 1.0, 0.2377], ["N", 0.6667, 0.1667, 0.2377], ["N", 0.8333, 0.5, 0.2377], ["N", 0.0, 0.8333, 0.2377], ["N", 1.0, 0.3333, 0.2377], ["H", 0.3333, 1.0, 0.2597], ["H", 0.1667, 0.1667, 0.2597], ["H", 0.3333, 0.5, 0.2597], ["H", 0.5, 0.8333, 0.2597], ["H", 0.6667, 0.6667, 0.2597], ["H", 0.6667, 0.1667, 0.2597], ["H", 0.8333, 0.5, 0.2597], ["H", 0.0, 0.8333, 0.2597], ["H", 1.0, 0.3333, 0.2597], ["O", 0.0057, 0.1833, 0.8093], ["Al", 0.1923, 0.5152, 0.6605], ["Al", 0.5013, 0.8399, 0.9477], ["Al", 0.843, 0.8542, 0.6605], ["O", 0.381, 0.2282, 0.8244], ["N", 0.253, 0.4946, 0.6948], ["B", 0.3045, 0.1148, 0.883], ["Al", 0.4971, 0.1814, 0.737], ["Al", 0.2517, 0.1527, 0.749], ["N", 0.3846, 0.8391, 0.7071], ["O", 0.7071, 0.0681, 0.7011], ["N", 0.8605, 0.9298, 0.7917], ["O", 0.4907, 0.251, 0.6356], ["O", 0.1168, 0.8348, 0.6875], ["Al", 0.0412, 0.0322, 0.8063], ["Al", 0.8732, 0.0707, 0.7119], ["Al", 0.2008, 0.9161, 0.8431], ["O", 0.0292, 0.6042, 0.9628], ["N", 0.462, 0.9715, 0.96], ["Al", 0.1552, 0.012, 0.9385], ["B", 0.5966, 0.1108, 0.8863], ["O", 0.8375, 0.5875, 0.696], ["Al", 0.4457, 0.8275, 0.6695], ["N", 0.8138, 0.8916, 0.6977], ["N", 0.316, 0.0789, 0.7176], ["N", 0.4017, 0.2631, 0.8768], ["B", 0.0756, 0.2737, 0.7507], ["O", 0.8459, 0.4974, 0.8837], ["Al", 0.2507, 0.5577, 0.8475], ["Al", 0.3697, 0.5161, 0.9442], ["O", 0.7339, 0.1308, 0.7902], ["Al", 0.7531, 0.788, 0.8145], ["B", 0.6048, 0.1015, 0.7802], ["Al", 0.7025, 0.2776, 0.8197], ["O", 0.2794, 0.3857, 0.9146], ["Al", 0.6437, 0.3866, 0.8849], ["Al", 0.5811, 0.6793, 0.7577], ["N", 0.0866, 0.99, 0.8401], ["O", 0.5652, 0.3998, 0.9205], ["B", 0.0971, 0.7155, 0.9445], ["O", 0.3693, 0.6671, 0.96], ["O", 0.642, 0.8482, 0.7366], ["O", 0.3297, 0.019, 0.8683], ["N", 0.7104, 0.2985, 0.6663], ["Al", 0.4764, 0.3666, 0.6604], ["O", 0.1797, 0.0638, 0.7818], ["O", 0.1808, 0.65, 0.7694], ["Al", 0.862, 0.088, 0.7835], ["O", 0.8368, 0.149, 0.6437], ["N", 0.3346, 0.2727, 0.6851], ["O", 0.398, 0.6153, 0.7504], ["B", 0.7657, 0.5987, 0.6723], ["N", 0.8256, 0.6989, 0.836], ["B", 0.4581, 0.2624, 0.8481], ["Al", 0.371, 0.6506, 0.7134], ["N", 0.0381, 0.1904, 0.925], ["Al", 0.9831, 0.2528, 0.8411], ["O", 0.8707, 0.1424, 0.963], ["B", 0.1679, 0.3055, 0.9319], ["B", 0.5756, 0.736, 0.9104], ["O", 0.5371, 0.9871, 0.6491], ["B", 0.8804, 0.5471, 0.7862], ["Al", 0.645, 0.4996, 0.9504], ["O", 0.6772, 0.7952, 0.6417], ["O", 0.0437, 0.5376, 0.6492], ["O", 0.205, 0.3665, 0.9602], ["Al", 0.6946, 0.1291, 0.6652], ["O", 0.0936, 0.3876, 0.7651], ["N", 0.3457, 0.1199, 0.9562], ["O", 0.1788, 0.8258, 0.6414], ["O", 0.9727, 0.1328, 0.8735], ["O", 0.9297, 0.1553, 0.7475], ["O", 0.8224, 0.2652, 0.8436], ["Al", 0.7429, 0.5157, 0.7301], ["O", 0.0194, 0.1935, 0.6914], ["B", 0.679, 0.315, 0.6927], ["N", 0.8641, 0.694, 0.651], ["O", 0.9171, 0.8103, 0.8882], ["O", 0.5942, 0.023, 0.8684], ["O", 0.6195, 0.534, 0.8767], ["Al", 0.7983, 0.8244, 0.9453], ["O", 0.2722, 0.0487, 0.6645], ["N", 0.9832, 0.6735, 0.8002], ["N", 0.6414, 0.331, 0.7194], ["O", 0.653, 0.3502, 0.9638], ["Al", 0.4294, 0.4419, 0.8863], ["O", 0.904, 0.2759, 0.9004], ["O", 0.788, 0.6674, 0.9596], ["O", 0.9831, 0.0109, 0.6439], ["Al", 0.7413, 0.7122, 0.8692], ["O", 0.2739, 0.922, 0.8077], ["B", 0.948, 0.6994, 0.8287], ["O", 0.5446, 0.1429, 0.8018], ["O", 0.3173, 0.5722, 0.8101], ["Al", 0.4844, 0.6234, 0.8274], ["O", 0.0603, 0.7319, 0.851], ["Al", 0.0078, 0.6457, 0.6756], ["Al", 0.2461, 0.8865, 0.7163], ["Al", 0.5268, 0.2318, 0.9367], ["Al", 0.364, 0.1164, 0.7968], ["B", 0.672, 0.8166, 0.7066], ["Al", 0.2149, 0.3206, 0.702], ["Al", 0.9769, 0.686, 0.8857], ["O", 0.6586, 0.8426, 0.9622], ["B", 0.1894, 0.9088, 0.6633], ["Al", 0.5193, 0.6415, 0.657], ["N", 0.5415, 0.7335, 0.6916], ["N", 0.1858, 0.864, 0.9571], ["B", 0.9677, 0.2019, 0.8987], ["O", 0.8868, 0.5457, 0.7545], ["N", 0.3597, 0.6719, 0.6457], ["O", 0.66, 0.6, 0.7417], ["N", 0.1838, 0.2591, 0.7388], ["Al", 0.521, 0.8422, 0.8658], ["O", 0.1361, 0.3422, 0.6423], ["O", 0.4476, 0.4802, 0.6377], ["Al", 0.157, 0.789, 0.7841], ["O", 0.4799, 0.6, 0.9132], ["B", 0.3069, 0.1349, 0.6894], ["O", 0.421, 0.2255, 0.765], ["O", 0.7842, 0.4282, 0.7987], ["N", 0.9741, 0.9838, 0.9564], ["O", 0.0777, 0.6013, 0.7056], ["N", 0.6078, 0.2067, 0.9046], ["O", 0.7144, 0.7808, 0.9113], ["Al", 0.2501, 0.5406, 0.7749], ["Al", 0.002, 0.1769, 0.6546], ["N", 0.1805, 0.057, 0.9016], ["O", 0.1356, 0.8159, 0.7465], ["B", 0.9543, 0.1071, 0.949], ["O", 0.3805, 0.5048, 0.8557], ["O", 0.624, 0.5334, 0.673], ["O", 0.5909, 0.6702, 0.7957], ["O", 0.0785, 0.7069, 0.9158], ["B", 0.3369, 0.9786, 0.9563], ["Al", 0.0609, 0.6254, 0.7408], ["Al", 0.0345, 0.9982, 0.8758], ["N", 0.5412, 0.0549, 0.753], ["Al", 0.9167, 0.3907, 0.8726], ["O", 0.5295, 0.8318, 0.9096], ["O", 0.604, 0.3088, 0.848], ["N", 0.0796, 0.4298, 0.8559], ["Al", 0.5611, 0.9527, 0.7257], ["N", 0.6304, 0.7761, 0.8493], ["O", 0.3499, 0.735, 0.8568], ["O", 0.4981, 0.5017, 0.965]]}, "structure_after_r2scan": {"lattice_angstrom": [[9.567, 5.524, 0.0], [-9.567, 5.524, 0.0], [0.0, 0.0, 46.39]], "sites_fractional": [["Ga", 0.0031, 0.5038, 0.6085], ["Ga", 0.1699, 0.8345, 0.6023], ["Ga", 0.0035, 0.0003, 0.6033], ["Ga", 0.1707, 0.3397, 0.6029], ["Ga", 0.3369, 0.6708, 0.6056], ["Ga", 0.3526, 0.1769, 0.6048], ["Ga", 0.4952, 0.499, 0.5992], ["Ga", 0.6705, 0.8306, 0.603], ["Ga", 0.504, 0.9964, 0.6078], ["Ga", 0.6493, 0.3256, 0.6077], ["Ga", 0.834, 0.6654, 0.609], ["Ga", 0.8333, 0.1673, 0.6034], ["N", 0.1669, 0.6654, 0.5907], ["N", 0.3416, 0.0034, 0.592], ["N", 0.1754, 0.1695, 0.5927], ["N", 0.3296, 0.5046, 0.5884], ["N", 0.5052, 0.8361, 0.591], ["N", 0.5035, 0.3403, 0.5864], ["N", 0.6712, 0.6644, 0.5901], ["N", 0.836, 0.0011, 0.5901], ["N", 0.6641, 0.1666, 0.593], ["N", 0.8291, 0.4946, 0.5954], ["N", 0.9989, 0.8315, 0.5913], ["N", 0.9984, 0.3363, 0.5911], ["Ga", 0.1665, 0.665, 0.5492], ["Ga", 0.3355, 0.001, 0.5494], ["Ga", 0.1689, 0.1676, 0.5494], ["Ga", 0.3323, 0.5011, 0.5476], ["Ga", 0.5001, 0.8337, 0.5491], ["Ga", 0.5009, 0.334, 0.5466], ["Ga", 0.6685, 0.6664, 0.5486], ["Ga", 0.8333, 0.0, 0.5484], ["Ga", 0.6653, 0.1668, 0.5498], ["Ga", 0.8322, 0.499, 0.5511], ["Ga", 0.9987, 0.832, 0.5491], ["Ga", 0.9996, 0.3349, 0.5491], ["N", 0.0, 0.5, 0.535], ["N", 0.1667, 0.8333, 0.535], ["N", 0.0, 0.0, 0.535], ["N", 0.1667, 0.3333, 0.535], ["N", 0.3333, 0.6667, 0.535], ["N", 0.3333, 0.1667, 0.535], ["N", 0.5, 0.5, 0.535], ["N", 0.6667, 0.8333, 0.535], ["N", 0.5, 0.0, 0.535], ["N", 0.6667, 0.3333, 0.535], ["N", 0.8333, 0.6667, 0.535], ["N", 0.8333, 0.1667, 0.535], ["Ga", 0.0, 0.5, 0.4929], ["Ga", 0.1667, 0.8333, 0.4929], ["Ga", 0.0, 0.0, 0.4929], ["Ga", 0.1667, 0.3333, 0.4929], ["Ga", 0.3333, 0.6667, 0.4929], ["Ga", 0.3333, 0.1667, 0.4929], ["Ga", 0.5, 0.5, 0.4929], ["Ga", 0.6667, 0.8333, 0.4929], ["Ga", 0.5, 0.0, 0.4929], ["Ga", 0.6667, 0.3333, 0.4929], ["Ga", 0.8333, 0.6667, 0.4929], ["Ga", 0.8333, 0.1667, 0.4929], ["N", 0.1667, 0.6667, 0.4791], ["N", 0.3333, 1.0, 0.4791], ["N", 0.1667, 0.1667, 0.4791], ["N", 0.3333, 0.5, 0.4791], ["N", 0.5, 0.8333, 0.4791], ["N", 0.5, 0.3333, 0.4791], ["N", 0.6667, 0.6667, 0.4791], ["N", 0.8333, 1.0, 0.4791], ["N", 0.6667, 0.1667, 0.4791], ["N", 0.8333, 0.5, 0.4791], ["N", 0.0, 0.8333, 0.4791], ["N", 1.0, 0.3333, 0.4791], ["Ga", 0.1667, 0.6667, 0.4369], ["Ga", 0.3333, 1.0, 0.4369], ["Ga", 0.1667, 0.1667, 0.4369], ["Ga", 0.3333, 0.5, 0.4369], ["Ga", 0.5, 0.8333, 0.4369], ["Ga", 0.5, 0.3333, 0.4369], ["Ga", 0.6667, 0.6667, 0.4369], ["Ga", 0.8333, 1.0, 0.4369], ["Ga", 0.6667, 0.1667, 0.4369], ["Ga", 0.8333, 0.5, 0.4369], ["Ga", 0.0, 0.8333, 0.4369], ["Ga", 1.0, 0.3333, 0.4369], ["N", 0.0, 0.5, 0.4231], ["N", 0.1667, 0.8333, 0.4231], ["N", 0.0, 0.0, 0.4231], ["N", 0.1667, 0.3333, 0.4231], ["N", 0.3333, 0.6667, 0.4231], ["N", 0.3333, 0.1667, 0.4231], ["N", 0.5, 0.5, 0.4231], ["N", 0.6667, 0.8333, 0.4231], ["N", 0.5, 0.0, 0.4231], ["N", 0.6667, 0.3333, 0.4231], ["N", 0.8333, 0.6667, 0.4231], ["N", 0.8333, 0.1667, 0.4231], ["Ga", 0.0, 0.5, 0.3809], ["Ga", 0.1667, 0.8333, 0.3809], ["Ga", 0.0, 0.0, 0.3809], ["Ga", 0.1667, 0.3333, 0.3809], ["Ga", 0.3333, 0.6667, 0.3809], ["Ga", 0.3333, 0.1667, 0.3809], ["Ga", 0.5, 0.5, 0.3809], ["Ga", 0.6667, 0.8333, 0.3809], ["Ga", 0.5, 0.0, 0.3809], ["Ga", 0.6667, 0.3333, 0.3809], ["Ga", 0.8333, 0.6667, 0.3809], ["Ga", 0.8333, 0.1667, 0.3809], ["N", 0.1667, 0.6667, 0.3671], ["N", 0.3333, 1.0, 0.3671], ["N", 0.1667, 0.1667, 0.3671], ["N", 0.3333, 0.5, 0.3671], ["N", 0.5, 0.8333, 0.3671], ["N", 0.5, 0.3333, 0.3671], ["N", 0.6667, 0.6667, 0.3671], ["N", 0.8333, 1.0, 0.3671], ["N", 0.6667, 0.1667, 0.3671], ["N", 0.8333, 0.5, 0.3671], ["N", 0.0, 0.8333, 0.3671], ["N", 1.0, 0.3333, 0.3671], ["H", 0.3333, 1.0, 0.3451], ["H", 0.1667, 0.1667, 0.3451], ["H", 0.3333, 0.5, 0.3451], ["H", 0.5, 0.8333, 0.3451], ["H", 0.6667, 0.6667, 0.3451], ["H", 0.6667, 0.1667, 0.3451], ["H", 0.8333, 0.5, 0.3451], ["H", 0.0, 0.8333, 0.3451], ["H", 1.0, 0.3333, 0.3451], ["Ga", 0.0043, 0.5134, 0.998], ["Ga", 0.1663, 0.8334, 0.9994], ["Ga", 0.9931, 0.9934, 0.999], ["Ga", 0.1646, 0.3325, 0.9999], ["Ga", 0.3345, 0.6654, 0.0002], ["Ga", 0.3347, 0.1619, 0.9976], ["Ga", 0.4957, 0.4973, 0.0042], ["Ga", 0.6644, 0.8335, 0.0028], ["Ga", 0.4959, 0.9972, 0.0001], ["Ga", 0.6653, 0.3303, 0.0024], ["Ga", 0.8295, 0.6644, 0.0007], ["Ga", 0.8347, 0.1631, 0.0004], ["N", 0.1724, 0.671, 0.0139], ["N", 0.3312, 0.9992, 0.015], ["N", 0.1646, 0.163, 0.0116], ["N", 0.3284, 0.4978, 0.0148], ["N", 0.498, 0.8322, 0.0147], ["N", 0.4951, 0.328, 0.0148], ["N", 0.6652, 0.6661, 0.0152], ["N", 0.8333, 0.9972, 0.0155], ["N", 0.6672, 0.163, 0.0132], ["N", 0.8333, 0.5004, 0.0137], ["N", 0.9974, 0.8296, 0.0132], ["N", 0.9997, 0.3397, 0.0119], ["Ga", 0.1678, 0.6677, 0.0558], ["Ga", 0.3329, 0.0001, 0.0561], ["Ga", 0.167, 0.1659, 0.0549], ["Ga", 0.332, 0.5001, 0.0566], ["Ga", 0.4992, 0.8333, 0.0564], ["Ga", 0.4982, 0.3312, 0.0565], ["Ga", 0.6673, 0.6672, 0.0569], ["Ga", 0.8339, 0.9998, 0.0567], ["Ga", 0.6665, 0.1653, 0.0559], ["Ga", 0.8342, 0.5006, 0.056], ["Ga", 0.0001, 0.8332, 0.0557], ["Ga", 0.0002, 0.3352, 0.0551], ["N", 0.0, 0.5, 0.0698], ["N", 0.1667, 0.8333, 0.0698], ["N", 0.0, 0.0, 0.0698], ["N", 0.1667, 0.3333, 0.0698], ["N", 0.3333, 0.6667, 0.0698], ["N", 0.3333, 0.1667, 0.0698], ["N", 0.5, 0.5, 0.0698], ["N", 0.6667, 0.8333, 0.0698], ["N", 0.5, 0.0, 0.0698], ["N", 0.6667, 0.3333, 0.0698], ["N", 0.8333, 0.6667, 0.0698], ["N", 0.8333, 0.1667, 0.0698], ["Ga", 0.0, 0.5, 0.112], ["Ga", 0.1667, 0.8333, 0.112], ["Ga", 0.0, 0.0, 0.112], ["Ga", 0.1667, 0.3333, 0.112], ["Ga", 0.3333, 0.6667, 0.112], ["Ga", 0.3333, 0.1667, 0.112], ["Ga", 0.5, 0.5, 0.112], ["Ga", 0.6667, 0.8333, 0.112], ["Ga", 0.5, 0.0, 0.112], ["Ga", 0.6667, 0.3333, 0.112], ["Ga", 0.8333, 0.6667, 0.112], ["Ga", 0.8333, 0.1667, 0.112], ["N", 0.1667, 0.6667, 0.1258], ["N", 0.3333, 1.0, 0.1258], ["N", 0.1667, 0.1667, 0.1258], ["N", 0.3333, 0.5, 0.1258], ["N", 0.5, 0.8333, 0.1258], ["N", 0.5, 0.3333, 0.1258], ["N", 0.6667, 0.6667, 0.1258], ["N", 0.8333, 1.0, 0.1258], ["N", 0.6667, 0.1667, 0.1258], ["N", 0.8333, 0.5, 0.1258], ["N", 0.0, 0.8333, 0.1258], ["N", 1.0, 0.3333, 0.1258], ["Ga", 0.1667, 0.6667, 0.168], ["Ga", 0.3333, 1.0, 0.168], ["Ga", 0.1667, 0.1667, 0.168], ["Ga", 0.3333, 0.5, 0.168], ["Ga", 0.5, 0.8333, 0.168], ["Ga", 0.5, 0.3333, 0.168], ["Ga", 0.6667, 0.6667, 0.168], ["Ga", 0.8333, 1.0, 0.168], ["Ga", 0.6667, 0.1667, 0.168], ["Ga", 0.8333, 0.5, 0.168], ["Ga", 0.0, 0.8333, 0.168], ["Ga", 1.0, 0.3333, 0.168], ["N", 0.0, 0.5, 0.1818], ["N", 0.1667, 0.8333, 0.1818], ["N", 0.0, 0.0, 0.1818], ["N", 0.1667, 0.3333, 0.1818], ["N", 0.3333, 0.6667, 0.1818], ["N", 0.3333, 0.1667, 0.1818], ["N", 0.5, 0.5, 0.1818], ["N", 0.6667, 0.8333, 0.1818], ["N", 0.5, 0.0, 0.1818], ["N", 0.6667, 0.3333, 0.1818], ["N", 0.8333, 0.6667, 0.1818], ["N", 0.8333, 0.1667, 0.1818], ["Ga", 0.0, 0.5, 0.2239], ["Ga", 0.1667, 0.8333, 0.2239], ["Ga", 0.0, 0.0, 0.2239], ["Ga", 0.1667, 0.3333, 0.2239], ["Ga", 0.3333, 0.6667, 0.2239], ["Ga", 0.3333, 0.1667, 0.2239], ["Ga", 0.5, 0.5, 0.2239], ["Ga", 0.6667, 0.8333, 0.2239], ["Ga", 0.5, 0.0, 0.2239], ["Ga", 0.6667, 0.3333, 0.2239], ["Ga", 0.8333, 0.6667, 0.2239], ["Ga", 0.8333, 0.1667, 0.2239], ["N", 0.1667, 0.6667, 0.2377], ["N", 0.3333, 1.0, 0.2377], ["N", 0.1667, 0.1667, 0.2377], ["N", 0.3333, 0.5, 0.2377], ["N", 0.5, 0.8333, 0.2377], ["N", 0.5, 0.3333, 0.2377], ["N", 0.6667, 0.6667, 0.2377], ["N", 0.8333, 1.0, 0.2377], ["N", 0.6667, 0.1667, 0.2377], ["N", 0.8333, 0.5, 0.2377], ["N", 0.0, 0.8333, 0.2377], ["N", 1.0, 0.3333, 0.2377], ["H", 0.3333, 1.0, 0.2597], ["H", 0.1667, 0.1667, 0.2597], ["H", 0.3333, 0.5, 0.2597], ["H", 0.5, 0.8333, 0.2597], ["H", 0.6667, 0.6667, 0.2597], ["H", 0.6667, 0.1667, 0.2597], ["H", 0.8333, 0.5, 0.2597], ["H", 0.0, 0.8333, 0.2597], ["H", 1.0, 0.3333, 0.2597], ["O", 0.9995, 0.1709, 0.8096], ["Al", 0.1913, 0.5105, 0.6612], ["Al", 0.4981, 0.8343, 0.947], ["Al", 0.8427, 0.8487, 0.6609], ["O", 0.375, 0.2183, 0.8244], ["N", 0.2556, 0.4875, 0.6947], ["B", 0.2964, 0.1046, 0.8827], ["Al", 0.4936, 0.1732, 0.7376], ["Al", 0.2469, 0.1416, 0.7495], ["N", 0.3833, 0.8313, 0.7073], ["O", 0.7065, 0.0605, 0.7015], ["N", 0.856, 0.9164, 0.7911], ["O", 0.4908, 0.2476, 0.6352], ["O", 0.117, 0.8273, 0.6876], ["Al", 0.0351, 0.0196, 0.8064], ["Al", 0.8734, 0.0626, 0.7129], ["Al", 0.1941, 0.9028, 0.8432], ["O", 0.0257, 0.5956, 0.9623], ["N", 0.4552, 0.963, 0.9598], ["Al", 0.1491, 0.0059, 0.938], ["B", 0.5881, 0.1013, 0.8863], ["O", 0.8336, 0.5794, 0.6959], ["Al", 0.4474, 0.8215, 0.6701], ["N", 0.8124, 0.8848, 0.6977], ["N", 0.3141, 0.0716, 0.7176], ["N", 0.3943, 0.2532, 0.8766], ["B", 0.0738, 0.264, 0.7514], ["O", 0.8386, 0.487, 0.8838], ["Al", 0.244, 0.548, 0.8479], ["Al", 0.3654, 0.5095, 0.9434], ["O", 0.7258, 0.114, 0.7902], ["Al", 0.7487, 0.7765, 0.8143], ["B", 0.5979, 0.0887, 0.7806], ["Al", 0.6952, 0.2675, 0.8199], ["O", 0.2741, 0.3769, 0.9144], ["Al", 0.6366, 0.3765, 0.8846], ["Al", 0.5797, 0.6721, 0.7582], ["N", 0.0814, 0.9781, 0.84], ["O", 0.5596, 0.3933, 0.9203], ["B", 0.091, 0.7085, 0.9441], ["O", 0.3667, 0.6613, 0.9597], ["O", 0.6401, 0.8403, 0.7368], ["O", 0.3214, 0.0078, 0.8684], ["N", 0.7092, 0.2914, 0.6662], ["Al", 0.4733, 0.3595, 0.6605], ["O", 0.1737, 0.0515, 0.7819], ["O", 0.1795, 0.6423, 0.7688], ["Al", 0.8564, 0.0753, 0.784], ["O", 0.8372, 0.1444, 0.6436], ["N", 0.3294, 0.2623, 0.6843], ["O", 0.3964, 0.6066, 0.7506], ["B", 0.7639, 0.5922, 0.6723], ["N", 0.817, 0.6832, 0.8353], ["B", 0.4511, 0.2524, 0.8481], ["Al", 0.3709, 0.6427, 0.7138], ["N", 0.0316, 0.1866, 0.9251], ["Al", 0.9773, 0.2432, 0.841], ["O", 0.8629, 0.1372, 0.9629], ["B", 0.1628, 0.2979, 0.9316], ["B", 0.571, 0.7264, 0.9099], ["O", 0.5402, 0.9807, 0.6489], ["B", 0.8744, 0.5337, 0.7859], ["Al", 0.6423, 0.4948, 0.9497], ["O", 0.6774, 0.7882, 0.6416], ["O", 0.0435, 0.5337, 0.6489], ["O", 0.2029, 0.36, 0.9602], ["Al", 0.6959, 0.1229, 0.666], ["O", 0.0932, 0.3791, 0.7654], ["N", 0.3416, 0.1136, 0.9562], ["O", 0.1745, 0.8197, 0.6409], ["O", 0.9647, 0.1207, 0.8736], ["O", 0.9277, 0.1458, 0.7481], ["O", 0.8165, 0.2561, 0.8432], ["Al", 0.7399, 0.5074, 0.7305], ["O", 0.0176, 0.186, 0.6918], ["B", 0.676, 0.3077, 0.6926], ["N", 0.8632, 0.6879, 0.6509], ["O", 0.9086, 0.7997, 0.8877], ["O", 0.5859, 0.0145, 0.8681], ["O", 0.6113, 0.5227, 0.8763], ["Al", 0.7943, 0.8188, 0.9454], ["O", 0.2761, 0.0406, 0.6645], ["N", 0.9769, 0.6593, 0.8], ["N", 0.6354, 0.323, 0.7191], ["O", 0.6489, 0.3456, 0.9636], ["Al", 0.4217, 0.4313, 0.8856], ["O", 0.8899, 0.2605, 0.8999], ["O", 0.7856, 0.6624, 0.96], ["O", 0.9817, 0.0057, 0.6437], ["Al", 0.734, 0.6989, 0.8681], ["O", 0.268, 0.9096, 0.8079], ["B", 0.9406, 0.686, 0.8283], ["O", 0.5381, 0.1306, 0.8022], ["O", 0.3124, 0.5664, 0.8104], ["Al", 0.4785, 0.6154, 0.8275], ["O", 0.0531, 0.7198, 0.8508], ["Al", 0.0051, 0.6385, 0.6761], ["Al", 0.2458, 0.8796, 0.717], ["Al", 0.5227, 0.2267, 0.9362], ["Al", 0.357, 0.1041, 0.7973], ["B", 0.6712, 0.8089, 0.707], ["Al", 0.2138, 0.3129, 0.7026], ["Al", 0.9688, 0.6755, 0.8853], ["O", 0.6557, 0.8392, 0.9623], ["B", 0.1896, 0.9013, 0.6635], ["Al", 0.5185, 0.6334, 0.6575], ["N", 0.5413, 0.7282, 0.6914], ["N", 0.1793, 0.8577, 0.9568], ["B", 0.9591, 0.1918, 0.8983], ["O", 0.8835, 0.5353, 0.7541], ["N", 0.3595, 0.6669, 0.6458], ["O", 0.6578, 0.5945, 0.7409], ["N", 0.1802, 0.2484, 0.7389], ["Al", 0.5148, 0.8335, 0.8658], ["O", 0.1335, 0.3371, 0.6422], ["O", 0.4445, 0.4731, 0.6375], ["Al", 0.1511, 0.7774, 0.7842], ["O", 0.4708, 0.5919, 0.9122], ["B", 0.3059, 0.1267, 0.6895], ["O", 0.4159, 0.2145, 0.7655], ["O", 0.7754, 0.4136, 0.7974], ["N", 0.9694, 0.9803, 0.9565], ["O", 0.073, 0.5898, 0.7053], ["N", 0.6004, 0.1971, 0.9047], ["O", 0.7076, 0.7664, 0.9123], ["Al", 0.2478, 0.5331, 0.7752], ["Al", 0.002, 0.1719, 0.6552], ["N", 0.1731, 0.0489, 0.9013], ["O", 0.1318, 0.8062, 0.7464], ["B", 0.9484, 0.1041, 0.9491], ["O", 0.3739, 0.4953, 0.8554], ["O", 0.6219, 0.5276, 0.6719], ["O", 0.5851, 0.6597, 0.796], ["O", 0.0707, 0.6997, 0.9156], ["B", 0.3312, 0.972, 0.9564], ["Al", 0.058, 0.6161, 0.7406], ["Al", 0.027, 0.9875, 0.8754], ["N", 0.5348, 0.0445, 0.7532], ["Al", 0.9094, 0.3801, 0.8726], ["O", 0.5285, 0.8255, 0.9093], ["O", 0.5974, 0.299, 0.848], ["N", 0.0734, 0.4185, 0.8564], ["Al", 0.5598, 0.9453, 0.7261], ["N", 0.6246, 0.7665, 0.8494], ["O", 0.343, 0.7253, 0.8576], ["O", 0.4962, 0.4987, 0.9645]]}, "definitions": "The barrier for holes is the channel's valence edge less the insulator's, and that for electrons is the insulator's conduction edge less the channel's. By our own rule, the glass's valence edge passes over one filled level for every 20 anions, which in oxides usually puts it 0.2 to 0.7 eV under the highest, and with nitrogen can put it further. Its conduction edge passes over up to as many empty levels that are spread over fewer than ten atoms.", "run_times": ["r²SCAN and HSE06 on the channel's crystal (4 atoms): 11 s on 16 vCPUs (Intel Xeon).", "melt, quench and vibrations of the glass with PET-MAD, 6 runs (129 atoms): 2,514 to 3,375 s each on 4 vCPUs (AMD EPYC).", "r²SCAN relaxation of the glass in the DFT code, 6 runs (129 atoms): 149 to 229 s each on 16 vCPUs (AMD EPYC, Intel Xeon).", "levels of the glass in the DFT code, once with HSE06 and twice with dielectric-dependent PBE0, 6 runs (129 atoms): 177 to 288 s each on 16 vCPUs (AMD EPYC, Intel Xeon).", "melt and quench of the insulator on the channel with PET-MAD, 10 runs (314 atoms): 921 to 5,056 s each on 16 vCPUs (AMD EPYC, Intel Xeon).", "r²SCAN relaxation of the stack in the DFT code, 10 runs (404 atoms): 384 to 1,443 s each on 16 vCPUs (AMD EPYC, Intel Xeon)."]}